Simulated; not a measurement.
{"fragment": "Cu(hfac)(cod)", "formula": "CuC13H13O2F6", "abbreviations": {"cod": "1,5-cyclooctadiene, C8H12", "hfac": "hexafluoroacetylacetonate, C5HO2F6"}, "face": "η₂-CuAl(001)", "about": "Part of a network of reactions for the thermal atomic layer deposition of CuAl on itself. The slab was cut from the crystal at rev-vdW-DF2's lattice (a = 12.064, b = 4.085, c = 6.914 Å), and is 11.3 Å thick, with its lowest 70% of atoms held and Al and Cu outermost. That cell is monoclinic, with β = 124.9°. In rev-vdW-DF2 it had the lowest surface energy of 43 endings of 6 low-index faces that aren't polar, each in its smallest cell, at chemical potentials midway between those of the film's equilibria with its two neighbouring solids. In rev-vdW-DF2's tests of this slab with Cl, CO and an adatom, a finer k-mesh than the energies' moved an energy of adsorption by up to 0.02 eV (1.6%), a wider cell (where the site was the same) by 0.01 eV (1.1%), and more held layers by 0.05 eV (3.6%), where the percentages are of those energies' mean size. The film is taken to be this form of the crystal, though it may grow in another, or be amorphous.", "method": "Plane-wave PAW DFT. rev-vdW-DF2 made the structures and vibrations, from starts that learned potentials proposed, and r²SCAN+rVV10, optB88-vdW and RPBE are single points on those structures. optB88-vdW is close kin to rev-vdW-DF2, so their agreement shows little, and RPBE has no dispersion, so it binds large fragments too weakly. A star marks what is adsorbed. Each fragment is alone in its cell on a clean face, where a film that grows is crowded and rough. Energies are electronic, with no zero-point energy unless they say so. The slab is Al72Cu66, with its lowest 96 atoms held, in a cell of 1.48 nm² by 30 Å, with a dipole correction. Its k-mesh is 2×2 shifted for structures and 3×3 shifted for energies, which are extrapolated from a Gaussian smearing of 0.2 eV. Each energy had a search for lower electronic states. rev-vdW-DF2's also tested for a magnet, and the other methods have spin only where it found one. Free molecules and solids were relaxed in rev-vdW-DF2 too, in cells and meshes of their own, and each method has one cutoff for them and the slab. Atoms count as bonded within 1.22 times the sum of their covalent radii plus 0.1 Å, and hollows of different stacking aren't told apart. Wavenumbers are with the slab held still, so by the reduced mass the stretch of a bond to one of its atoms is too low, by up to about half where that atom is much the lighter.", "search": "The learned potential PET-MAD relaxed 112 starts, which were made by bringing the free molecule down onto the face, so a form that lies behind a barrier isn't among them. It then tried 96 changes to the lowest. Another learned potential relaxed 144 more starts. DFT relaxed 3 of the proposed structures. Its metal stayed off the slab. ", "known_errors": ["Against 9 binding energies of H, O and small molecules on Ru, Rh and Ir, derived from measurements, the mean absolute error was 0.33 eV (29% of the mean size) in rev-vdW-DF2, 0.49 (43%) in r²SCAN+rVV10, 0.33 (29%) in optB88-vdW and 0.29 (25%) in RPBE. In rev-vdW-DF2, all of them were too strong. RPBE's error is mostly that of NH₃ and two alkanes, which it binds too weakly or not at all. In rev-vdW-DF2, 7 differences between them of over 0.2 eV (0.61 on average) were 25% off, and 100% had the right sign. So rev-vdW-DF2 missed our pass mark (0.2 eV and 25%, with differences under 50% off and 85% right in sign). Trends between faces are barely tested. No measured case had a halogen, a precursor or a large ligand, or was on Mo or a compound.", "In all 26 whole reactions that were checked against tabulated enthalpies (of metal halides, carbonyls and RuO₄), all four methods put the way from the gaseous precursor to the film too far uphill, by a mean 1.6 to 1.9 eV a molecule (47% to 57% of the mean size). Their spread doesn't show this error, and how it's shared among the steps is unknown.", "A random 75 early fragments were searched again, about three times as hard and from another seed. In rev-vdW-DF2 that found a state over 0.1 eV lower (3% of a mean formation energy) in 6 of them, by at most 0.8 eV. The larger ones among them had had about 50 to 65 starts on PET-MAD, where later ones have 112."], "first_starts_that_became_something_else_on_PET-MAD": {"Cu(CF2C(O)CHC(CF3)O)(cod)* + F*": 6, "Cu(hfac)* + cod*": 5, "Cu(cod)* + CF2C(O)CHC(CF3)O* + F*": 5, "Cu(CF2C(O)CHC(CF2)O)(cod)* + 2 F*": 3, "others": 6}, "adsorption_energy_eV": {"reaction": "Cu(hfac)(cod)(g) → Cu(hfac)(cod)*", "rev-vdW-DF2": -3.26, "r²SCAN+rVV10": -3.56, "optB88-vdW": -3.63, "RPBE": -1.13, "range": "2.50 eV, 86% of their mean size (0.37 eV without RPBE)", "signs": "agree"}, "formation_energy_eV": {"reaction": "Cu(solid) + 13 CH4(g) + 2 H2O(g) + 6 HF(g) → Cu(hfac)(cod)* + 24.5 H2(g)", "rev-vdW-DF2": 14.69, "r²SCAN+rVV10": 16.17, "optB88-vdW": 13.93, "RPBE": 19.77, "range": "5.84 eV, 36% of their mean size (2.24 eV without RPBE)", "signs": "agree"}, "desorption": {"about": "Whole, by detailed balance with an ideal gas, assuming that every collision sticks with no barrier, on 15 sites a nm². It may react sooner. The adsorbate's atoms vibrate harmonically on a rigid slab, with imaginary modes and those under 50 cm⁻¹ raised to that, which understates the entropy of what is loosely bound.", "°C": [200, 300, 400], "rev-vdW-DF2_zero_point_change_on_adsorbing_eV": -0.03, "free_energy_of_adsorption_at_10_Pa_eV": {"rev-vdW-DF2": [-1.72, -1.4, -1.08], "r²SCAN+rVV10": [-2.01, -1.69, -1.37], "optB88-vdW": [-2.08, -1.76, -1.44], "RPBE": [0.42, 0.74, 1.06]}, "log10_rate_constant_per_s": {"rev-vdW-DF2": [-14.7, -8.7, -4.5], "r²SCAN+rVV10": [-17.8, -11.3, -6.7], "optB88-vdW": [-18.6, -11.9, -7.3], "RPBE": [8.0, 10.1, 11.4], "range": [26.6, 22.0, 18.7], "range_without_RPBE": [3.9, 3.2, 2.8]}}, "in_rev-vdW-DF2": {"bonded": "Cu to 1 Al; O to 1 Al (×2); C to 1 Al", "bonds_to_the_slab_Å": {"Cu1–Al(s)": [2.99], "O22–Al(s)": [1.86], "C26–Al(s)": [2.18], "O27–Al(s)": [1.84]}, "own_bonds_Å": {"Cu1–C2": 2.01, "Cu1–C4": 2.04, "C2–C4": 1.4, "C4–C6": 1.52, "C6–C9": 1.54, "C9–C12": 1.5, "C12–C14": 1.34, "C14–C16": 1.5, "C2–C19": 1.51, "C16–C19": 1.54, "Cu1–O22": 2.05, "O22–C23": 1.38, "C23–C24": 1.35, "C24–C26": 1.48, "Cu1–O27": 2.03, "C26–O27": 1.44, "C26–C28": 1.52, "C28–F29": 1.37, "C28–F30": 1.36, "C28–F31": 1.37, "C23–C32": 1.51, "C32–F33": 1.35, "C32–F34": 1.36, "C32–F35": 1.38}, "bader_charge_e": -1.8, "bader_charges_e": {"Cu1": 0.67, "C2": -0.11, "C4": -0.11, "C6": 0.06, "C9": 0.04, "C12": -0.06, "C14": -0.04, "C16": 0.06, "C19": 0.05, "O22": -1.31, "C23": 0.51, "C24": -0.03, "C26": 0.05, "O27": -1.28, "C28": 1.67, "F29": -0.63, "F30": -0.64, "F31": -0.67, "C32": 1.7, "F33": -0.63, "F34": -0.63, "F35": -0.65}, "work_function_eV": {"clean": 4.1, "with_it": 3.91}, "largest_move_of_a_slab_atom_Å": 0.42, "wavenumbers_cm-1": "19 29 39 48 53 59 62 69 74 78 88 100 108 120 148 164 173 186 207 223 249 257 275 289 310 313 324 352 367 401 413 443 453 466 472 496 520 527 551 585 616 633 645 669 682 716 723 726 772 781 817 830 842 849 875 888 934 952 980 982 985 993 1002 1016 1032 1062 1062 1086 1092 1136 1147 1165 1180 1184 1220 1234 1242 1272 1301 1310 1313 1336 1348 1363 1396 1411 1419 1434 1469 1500 1609 1660 2897 2908 2908 2938 2942 2945 2954 2962 2983 3015 3055 3078 3098", "structure_Å": "Cu1 0.00 0.00 2.58; C2 -1.18 1.48 3.27; H3 -1.35 2.03 2.33; C4 -1.86 0.27 3.37; H5 -2.48 0.02 2.49; C6 -2.20 -0.53 4.62; H7 -2.62 0.14 5.38; H8 -3.02 -1.22 4.35; C9 -1.06 -1.38 5.20; H10 -1.43 -1.88 6.12; H11 -0.86 -2.21 4.50; C12 0.25 -0.71 5.50; H13 1.09 -1.41 5.56; C14 0.53 0.58 5.73; H15 1.58 0.82 5.93; C16 -0.41 1.75 5.73; H17 -1.39 1.49 6.16; H18 0.01 2.54 6.39; C19 -0.60 2.37 4.34; H20 -1.26 3.25 4.42; H21 0.37 2.77 3.97; O22 1.79 0.83 2.03; C23 2.78 0.15 2.70; C24 2.91 -1.20 2.76; H25 3.74 -1.58 3.35; C26 2.06 -2.21 2.10; O27 0.72 -1.76 1.84; C28 2.00 -3.46 2.96; F29 1.43 -3.28 4.19; F30 3.25 -3.96 3.18; F31 1.27 -4.47 2.38; C32 3.70 1.05 3.49; F33 4.46 0.37 4.38; F34 3.00 1.99 4.18; F35 4.58 1.75 2.70; Al(s) -0.06 -1.78 0.18; Al(s) 2.04 1.17 0.21; Al(s) 3.17 -2.62 0.27"}, "doubts": ["Some of these results are doubtful; see the notes after them."], "notes_on_the_results": {"doubts": ["In DFT 2 of its 3 starts didn't stay whole, and the lowest of those became Cu(cod)* + hfac*, so this minimum may be a high and short-lived one, whose energy is no guide to how strongly the face binds it."]}, "run_times": ["a search for a fragment's poses with the learned potential PET-MAD (173 atoms): 3,323 s on 16 vCPUs (Intel Xeon).", "relaxations with a learned potential, and not DFT (173 atoms): 37 s on one shared H100.", "rev-vdW-DF2 relaxation of a slab, 5 runs (138 to 173 atoms): 83 to 1,322 s each on 16 vCPUs (AMD EPYC, Intel Xeon).", "rev-vdW-DF2 single point on a slab, with a search for lower electronic states, 2 runs (138 atoms): 58 to 892 s each on 16 vCPUs (AMD EPYC, Intel Xeon).", "r²SCAN+rVV10 single point on a slab, with a search for lower electronic states, 2 runs (138 to 173 atoms): 311 to 557 s each on 16 vCPUs (AMD EPYC, Intel Xeon).", "optB88-vdW single point on a slab, with a search for lower electronic states, 2 runs (138 to 173 atoms): 238 to 322 s each on 16 vCPUs (Intel Xeon).", "RPBE single point on a slab, with a search for lower electronic states, 2 runs (138 to 173 atoms): 166 to 216 s each on 16 vCPUs (Intel Xeon).", "a run of the DFT code that needed more memory (173 atoms): 1,008 s on 16 vCPUs (Intel Xeon).", "rev-vdW-DF2 single point on a slab, with a search for lower electronic states (173 atoms): 424 s on 32 vCPUs (AMD EPYC).", "rev-vdW-DF2 force constants of an adsorbate by finite differences in the DFT code, 6 runs (173 atoms): 1,014 to 3,047 s each on 16 vCPUs (AMD EPYC, Intel Xeon)."]}